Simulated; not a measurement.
{"formula": "Ag4Cl6F", "space_group": "C2", "property": "Bader charges", "method": {"name": "r²SCAN+rVV10, with Bader's analysis of the density", "program": "our DFT code", "known_error": "In our tests on over 100 crystals, our DFT code's and VASP's mean charges of an element differed by 0.01 e in the median, and by about 0.3 e at most, in perchlorates, where our DFT code's match a calculation with all the electrons."}, "notes": ["Sites are numbered by element in the order of the structure's list, and are given only where an element's atoms differ by 0.05 e or more.", "A Bader charge is not an oxidation state: in a salt it's usually smaller, and in an alloy it also counts how the atoms share the space.", "Our own script averages the atoms' charges, and gives any maximum of the density on a bond between two like atoms of a non-metal or metalloid to those atoms.", "Electrons between the atoms, as in an electride, count as an atom's unless the density has a maximum there."], "caution": "The crystal's structure or ground state is in some doubt; see the notes after the results.", "values": {"mean_charges_e": {"Ag": 0.84, "Cl": -0.45, "F": -0.68}, "charges_of_unlike_sites_e": {"Ag1": 0.9, "Ag2": 0.77, "Ag3": 0.85}, "mean_basin_volumes_Å3": {"Ag": 19.1, "Cl": 27.2, "F": 14.3}}, "structure": {"cell": {"a": 11.261, "b": 7.597, "c": 8.087, "beta": 132.21}, "sites": [["Ag", "2a", 0, 0, 0], ["Ag", "2b", 0, 0.583, 0.5], ["Ag", "4c", 0.223, 0.5485, 0.207], ["Cl", "2a", 0, 0.3106, 0], ["Cl", "2b", 0, 0.9504, 0.5], ["Cl", "4c", 0.2144, 0.5704, 0.4982], ["Cl", "4c", 0.2389, 0.5052, 0.9184], ["F", "2a", 0, 0.7228, 0]], "relaxed_in": "r²SCAN+rVV10", "starting_structure": "a calculated one from the Alexandria database"}, "ground_state": {"method": "r²SCAN+rVV10", "program": "our DFT code", "energy_above_hull_meV_per_atom": 56, "magnetic_order": "none"}, "notes_on_the_results": {"notes": ["The remaining notes are on the crystal's structure and ground state.", "By the formula's charges, there are holes on its Ag or its anions, which r²SCAN+rVV10 may spread too far. So the real crystal may have moments or a gap, as most other salts with such holes do in our calculations."]}, "run_times": {"this_property": ["Our DFT code, r²SCAN+rVV10 single point with Bader charges (11 atoms, 360 k-points): 30 s on 16 vCPUs (Intel Xeon)."]}}